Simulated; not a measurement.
{"formula": "KBe2H5", "space_group": "C2", "property": "refractive index and optical absorption", "method": {"name": "r²SCAN by independent particles, moved to HSE06's gap, without excitons, local fields, phonons or spin–orbit coupling", "program": "dft", "known_error": "In our tests on 54 crystals with direct gaps over 1.2 eV, it missed the refractive index measured below the gap by 3% on average, while Abbe numbers were about a quarter too high, and absorption near the edge was often only half the measured."}, "notes": ["Coordinates of k are in the reciprocal axes of the conventional cell.", "The remaining notes are on the crystal's structure and ground state.", "The gap in r²SCAN is typically 20 to 30% too narrow, by our tests."], "structure": {"cell": {"a": 7.417, "b": 4.142, "c": 5.722, "beta": 92.88}, "sites": [["K", "2a", 0, 0, 0], ["Be", "4c", 0.1663, 0.5838, 0.5781], ["H", "2b", 0, 0.7473, 0.5], ["H", "4c", 0.1629, 0.4816, 0.8104], ["H", "4c", 0.2002, 0.3414, 0.406]], "relaxed_in": "r²SCAN", "starting_structure": "a guess, made by putting other elements into another crystal's structure, and relaxing or resizing it with learned potentials"}, "values": {"refractive_index_at_long_wavelengths": 1.63, "electronic_permittivity": 2.67, "refractive_index_at_589_nm": 1.66, "refractive_index_at_589_nm_by_polarisation": {"nearly perpendicular to the ab plane": 1.64, "along b": 1.66, "at 6° from a": 1.68}, "birefringence_at_long_wavelengths": 0.031, "birefringence_at_589_nm": 0.033, "abbe_number": 37, "onset_of_direct_absorption_at_1_per_μm_eV": 6.63, "onset_above_band_gap_eV": 0.81, "onset_of_direct_absorption_at_10_per_μm_eV": 7.02, "direct_absorption_at_589_nm_per_μm": 0, "efficiency_of_an_ideal_solar_cell_0.5_μm_thick_by_direct_absorption_percent": 0.0}, "ground_state": {"method": "r²SCAN", "program": "dft", "energy_above_hull_meV_per_atom": 0, "magnetic_order": "none"}, "notes_on_the_results": {"notes": ["Every transition is moved up by 0.75 eV, which makes the least direct gap 6.62 eV, as in HSE06. The band gap in HSE06 is 5.82 eV, and without phonons nothing is absorbed between the two.", "The transition across r²SCAN's least direct gap, at a point near k = (0.42, 0.42, 0.11), is weak: its Kane energy 2|p|²/m is 0.51 eV, as a mean over polarisations. The first transition at that point whose mean Kane energy is 1 eV or more lies 0.64 eV higher.", "Some polarisation reaches 1 per μm at 6.62 eV, and at 6.81 eV all of them do, a spread of 0.19 eV. The first polarisation lies at 37° from c and the last at 32° from a, 88° apart.", "Up to 14 eV, the mean ε₂, smoothed by 0.1 eV, has peaks of 7.4 at 8.1 eV and 4.9 at 9.2 eV.", "The onsets share the error of HSE06's gap. In our tests on crystals other than halides to which it gave 4 to 6 eV, HSE06 missed 14 measured band gaps by 0.4 eV on average, nearly always too narrow, and 28 edges of absorption by as much, either way."]}, "run_times": {"this_property": ["HSE06 single point with band energies (8 atoms, 64 k-points, bands at 3 k-points): 5 s on 16 vCPUs (AMD EPYC).", "r²SCAN single point with independent-particle optics (8 atoms, 200 k-points, 100-point k-mesh for the optics, 32 bands, k·p interpolation between the k-points): 14 s on 4 vCPUs (AMD EPYC).", "r²SCAN single point with independent-particle optics (8 atoms, 200 k-points, 1 k-point for the optics, 16 empty bands): 6 s on 4 vCPUs (Intel Xeon).", "Together these used 2.7 vCPU-minutes."]}}